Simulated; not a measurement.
{"formula": "CoCr2O4", "space_group": "Fd-3m", "property": "the electronic and static permittivities, Born charges and optical vibrations at Γ", "method": {"name": "the dielectric response, starting from the crystal as relaxed in PBE0", "program": "our DFT code", "run_in": "PBE0", "as_run": ["Our DFT code calculated the response to a field and the vibrations at Γ by perturbation theory in PBE0, for the relaxed crystal, in its magnetic order. The force constants come from a coarser k-mesh than usual, on which soft polar vibrations come out too soft."], "by_quantity": ["birefringence: PBE0, of the electrons alone, at long wavelengths; in size", "refractive index: PBE0, of the electrons alone, at long wavelengths"], "in_general": "Perturbation theory gives the electronic permittivity and, except in most magnets, the Born charges. Where it can't take the ground state's functional, another stands in. Harmonic vibrations give the ions' part. Against measurements, r²SCAN's electronic permittivity was typically 5% off (HSE06's 2%), at worst 31% high or 66% low, and the top frequency 3%. Across 120 crystals, r²SCAN's static permittivity was typically 4% off below 20, and 21% above. Our DFT code gives the electrons' response and force constants. A repeat uses VASP. Our own scripts take slopes where runs give only forces or Berry phases, impose symmetry and sum rules, find the modes, and apply Gonze and Lee's formulas."}, "notes": ["Our DFT code calculated the response to a field and the vibrations at Γ by perturbation theory in PBE0, for the relaxed crystal, in its magnetic order. The force constants come from a coarser k-mesh than usual, on which soft polar vibrations come out too soft."], "structure": {"origin_choice": 2, "cell": {"a": 8.328}, "sites": [["Co", "8a", 0.125, 0.125, 0.125], ["Cr", "16d", 0.5, 0.5, 0.5], ["O", "32e", 0.2622, 0.2622, 0.2622]], "relaxed_in": "PBE0", "starting_structure": "a measured one from the Crystallography Open Database"}, "values": {"electronic_permittivity": 4.66, "static_permittivity": 9.8, "refractive_index": 2.159, "birefringence": 0, "lowest_optical_vibration_at_Γ_in_cm⁻¹": 200, "highest_vibration_at_Γ_without_the_longitudinal_shift_in_cm⁻¹": 701, "highest_vibration_at_Γ_with_the_longitudinal_shift_in_cm⁻¹": 718}, "notes_on_the_results": {"notes": ["Electronic permittivity ε∞, with the ions held: 4.66. Well below the gap and above the vibrations, the mean gives a refractive index of 2.159.", "Born charges in e, as means over directions: Co +2.33, Cr +3.16 (principal values +2.66, +2.66 and +4.16), O −2.16.", "Static permittivity, with the ions free and the cell held: 9.77. Of the 5.11 that the ions add to the mean, 3.36 comes from the vibration at 478 cm⁻¹ (kinetic energy 68% O and 32% Cr), 0.78 from that at 598 cm⁻¹ (79% O and 20% Cr) and 0.57 from that at 214 cm⁻¹ (61% Co, 27% Cr and 12% O). The polar vibrations' mean frequency, weighted by what each adds and taken over inverse squares, is 401 cm⁻¹.", "Optical vibrations at Γ, without the longitudinal shift, in cm⁻¹: 200 (×3), 210 (×3), 214* (×3), 331 (×2), 399* (×3), 434 (×3), 454 (×3), 461 (×2), 478* (×3), 497 (×2), 508, 516 (×3), 598* (×3), 613 (×3), 659, 701. Those marked * are infrared-active. The lowest one's kinetic energy is 94% Co, and the highest one's 100% O. With the field that a long polar wave brings, the highest frequency in any direction is 718 cm⁻¹, and that vibration's kinetic energy is 72% O and 25% Cr."]}, "run_times": {"this_calculation": ["Our DFT code, PBE0 DFPT Γ-point phonons with their ground state (14 atoms, 3×3×3 k-mesh, spin-polarised): 3.8 min on 16 vCPUs (AMD EPYC).", "Our DFT code, PBE0 single point (14 atoms, 3×3×3 k-mesh, spin-polarised): 20 s on 16 vCPUs (AMD EPYC).", "Our DFT code, PBE0 DFPT permittivity and Born charges with their ground state (14 atoms, 3×3×3 k-mesh, spin-polarised): 55 s on 16 vCPUs (AMD EPYC).", "Together these used 81 vCPU-minutes."]}}